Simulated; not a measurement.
{"formula": "CaAl2O4", "space_group": "Pnma", "property": "band gap under pressure", "method": {"name": "r²SCAN, from cells of slightly less and more volume with the shape and atoms relaxed, at 0 K", "program": "dft", "known_error": "In our tests of r²SCAN on nine mostly stiff crystals without moments, the gap's dE/d ln V was on average 1.0 eV from the measured one and its dE/dP 7 meV per GPa, though a soft crystal's error per GPa can be many times that."}, "notes": ["The remaining notes are on the crystal's structure and ground state.", "The measured crystal that matches it was made under high pressure, and may be only metastable at normal pressure.", "A real form can lie above another if it is made at high pressure or temperature. DFT can also misrank two forms, as r²SCAN puts rutile above anatase, and hcp Co above bcc.", "The gap in r²SCAN is typically 20 to 30% too narrow, by our tests."], "caution": "The crystal's structure or ground state is in some doubt; see the notes after the results.", "values": {"gap_slope_with_pressure_meV_per_GPa": 5.4, "gap_slope_with_log_volume_eV": -1.11, "least_direct_gap_slope_with_log_volume_eV": -1.11, "hydrostatic_bulk_modulus_GPa": 205}, "structure": {"cell": {"a": 8.906, "b": 2.867, "c": 10.312}, "sites": [["Ca", "4c", 0.2421, 0.25, 0.1559], ["Al", "4c", 0.0617, 0.25, 0.3891], ["Al", "4c", 0.0814, 0.25, 0.8973], ["O", "4c", 0.0774, 0.25, 0.5719], ["O", "4c", 0.2967, 0.25, 0.8466], ["O", "4c", 0.3857, 0.25, 0.5196], ["O", "4c", 0.4738, 0.25, 0.2845]], "relaxed_in": "r²SCAN", "starting_structure": "a measured one from the Crystallography Open Database"}, "ground_state": {"method": "r²SCAN", "program": "dft", "energy_above_hull_meV_per_atom": 31, "band_gap_eV": 5.47, "magnetic_order": "none"}, "notes_on_the_results": {"notes": ["With 2% less and more volume (steps of 0.02 in ln V), and the shape and atoms relaxed, the pressure changes by +4.27 and −3.91 GPa, which is a bulk modulus of 205 GPa. Each 1% of volume changes a by 0.38%, b by 0.31% and c by 0.31%.", "The r²SCAN gap changes by +21 meV when squeezed and by −24 meV when stretched, so dE/d ln V is −1.11 eV and dE/dP is 5.4 meV per GPa.", "The gap stays direct, so the least direct gap has nearly the same slope.", "The remaining notes are on the crystal's structure and ground state.", "The crystal lies 31 meV per atom above another structure of this formula, one from the Materials Project in space group P2_1/m."]}, "run_times": {"this_property": ["r²SCAN relaxation in a fixed cell, 6 runs (28 atoms, 162 k-points): from 24 s (2 steps) to 66 s (7 steps) on 16 vCPUs, summing to 3.9 min.", "r²SCAN single point with band energies, 3 runs (28 atoms, 40 k-points, bands at 45 k-points): 4 to 13 s each on 16 vCPUs, summing to 26 s.", "Together these used 69 vCPU-minutes."]}}